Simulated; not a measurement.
{"material": "amorphous Sb₄₉Te₂₉Se₂₂", "nominal_atomic_percent": {"Sb": 49.0, "Se": 22.0, "Te": 29.0}, "how_its_cells_were_made": "A learned potential (a NEP) cooled 6 melts of about 100 atoms (starting temperature 1200 K) at 0.7 to 2.1 K/ps, under 0.3 GPa, and another, PET-MAD, annealed them. VASP, in r²SCAN+rVV10 without spin, then relaxed each glass's atoms and volume at 0 K. The melts were cooled under a load, which was chosen to bring six trial glasses near their measured densities. So fast a quench leaves more disorder than a real glass has, and the composition may really crystallise or unmix.", "cell": "Number 5 of 6. One cell's values scatter about the glass's.", "atoms_in_the_cell": {"Sb": 48, "Se": 22, "Te": 29}, "structure": {"method": "A learned potential's quench, last relaxed in r²SCAN+rVV10 by our DFT code.", "cubic_cell_side_angstrom": 14.817, "positions_angstrom": {"Sb": [[11.32, 6.96, 14.21], [9.5, 14.13, 4.67], [6.94, 4.62, 12.26], [12.28, 9.96, 2.87], [4.21, 4.12, 1.81], [6.28, 2.62, 0.22], [7.38, 4.72, 9.4], [7.01, 13.6, 12.98], [6.71, 13.56, 8.68], [0.6, 3.34, 11.23], [4.75, 0.67, 4.08], [10.82, 7.59, 3.79], [14.7, 7.46, 5.75], [7.59, 9.63, 3.21], [5.36, 6.77, 1.52], [14.67, 2.92, 7.02], [9.42, 8.36, 11.82], [1.49, 4.19, 2.96], [3.54, 7.7, 6.51], [11.67, 4.07, 11.14], [3.72, 8.64, 10.88], [12.85, 7.59, 9.38], [3.9, 12.75, 6.34], [5.43, 11.08, 9.54], [7.98, 2.95, 3.9], [10.39, 1.61, 7.17], [11.82, 11.26, 7.58], [0.25, 11.02, 10.71], [0.08, 4.25, 0.37], [3.15, 4.73, 9.09], [9.13, 13.59, 10.28], [4.62, 0.37, 9.78], [13.41, 14.75, 10.39], [11.45, 11.6, 13.64], [0.69, 0.66, 0.45], [5.21, 6.89, 8.91], [7.69, 8.21, 7.55], [11.25, 13.75, 0.88], [2.63, 7.43, 2.2], [4.14, 7.11, 13.35], [3.62, 10.19, 2.92], [14.63, 13.46, 5.26], [10.64, 2.97, 0.63], [1.36, 9.13, 7.79], [1.67, 11.35, 1.09], [6.16, 12.98, 1.14], [11.01, 4.46, 7.1], [3.08, 12.79, 12.39]], "Se": [[1.77, 7.11, 14.51], [5.25, 12.72, 3.87], [13.46, 2.18, 1.23], [3.26, 0.44, 6.36], [12.38, 8.06, 6.73], [6.83, 0.88, 2.0], [4.23, 4.77, 12.24], [5.19, 0.61, 12.35], [13.29, 2.15, 12.3], [12.36, 12.23, 5.14], [2.33, 5.22, 6.68], [9.19, 8.11, 1.78], [14.51, 13.1, 12.24], [10.01, 4.45, 13.16], [9.98, 13.08, 7.82], [14.64, 9.13, 3.63], [1.94, 2.64, 14.03], [14.03, 4.42, 9.06], [7.28, 7.16, 12.86], [5.45, 11.58, 12.35], [2.05, 10.43, 12.88], [12.91, 0.97, 7.37]], "Te": [[9.85, 0.62, 13.91], [14.2, 12.64, 8.36], [1.66, 11.24, 5.41], [8.36, 9.98, 9.71], [1.18, 1.0, 9.78], [1.61, 1.37, 3.09], [9.1, 12.49, 2.25], [9.49, 9.69, 5.45], [14.52, 12.96, 2.36], [5.09, 3.71, 4.43], [5.49, 2.9, 8.42], [9.57, 1.64, 9.94], [10.19, 6.49, 9.56], [12.22, 10.03, 10.68], [3.34, 13.58, 0.44], [13.07, 4.32, 5.13], [8.1, 4.55, 1.28], [10.73, 1.57, 3.53], [1.45, 7.21, 10.13], [12.26, 5.68, 1.73], [2.86, 12.51, 9.27], [6.18, 7.36, 4.19], [12.97, 9.45, 0.08], [8.84, 10.67, 13.81], [7.21, 0.73, 5.76], [8.76, 5.18, 5.61], [5.69, 10.07, 6.69], [13.34, 6.19, 12.32], [5.5, 10.07, 0.78]]}}, "density": {"method": "The volume that VASP's r²SCAN+rVV10 gave after the learned potential's quench.", "known_error": "It was about 4% under the measured density in 32 chalcogenide glasses and films.", "g_per_cm3": 5.76}, "thermal_conductivity": {"method": "Calculated by the harmonic theory of Allen and Feldman, in r²SCAN+rVV10 without spin, by our plane-wave PAW DFT code. That relaxed the cell's atoms again at its volume, to 0.003 eV/Å, and found its force constants by perturbation theory, at 300 eV and Γ. They were interpolated to 4×4×4 wavevectors. The long-ranged forces of the Born charges are left out in this cell, where the filled and empty levels at that k-point, which may be a defect's, lie within 0.5 eV, and the levels there are smeared by 0.05 eV. A mode's diffusivity sums its couplings to the others by the heat flux, and we gave that sum's delta function a Gaussian's standard deviation of 0.29 meV, which is four spacings of the lower half of the modes. The modes have Bose–Einstein statistics, and the structure is frozen at every temperature. Anharmonicity, the long free paths of sound waves, any electrons' heat and a film's interfaces are left out.", "known_error": "It usually reads low, and it failed its check on changes. For about 35 chalcogenide glasses and films at room temperature, it gave a median of about 0.75 of the measured value, and 0.6 to 1.15 for eight in ten. Most bulk selenides read about 0.7, as did Ge₂Sb₂Te₅, the best-measured film, while one laboratory's films and two Te-rich glasses mostly read high. It followed the changes among bulk Ge–Ga–Se glasses, but among like tellurides it did worse than assuming none. Other temperatures are unchecked, and many such glasses soften or crystallise below 600 K.", "at_300_k_w_per_m_k": 0.177, "along_x_y_and_z_at_300_k_w_per_m_k": [0.174, 0.177, 0.181], "by_temperature_w_per_m_k": {"100 K": 0.164, "150 K": 0.172, "200 K": 0.175, "250 K": 0.177, "300 K": 0.177, "400 K": 0.178, "500 K": 0.179, "600 K": 0.179}}, "notes_on_the_results": {"remarks": ["1 of the 6 melts showed Bragg peaks at first, and ended amorphous only when cooled again, faster."]}, "run_times": ["r²SCAN+rVV10 relaxation, perturbation theory and Allen–Feldman sums in our DFT code (99 atoms): 1,001 s on 16 vCPUs (AMD EPYC)."]}